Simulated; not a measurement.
{"formula": "Ti2Pd2GaAl", "space_group": "P-6m2", "property": "electric field gradients and quadrupole couplings", "method": {"name": "r²SCAN", "program": "our DFT code", "known_error": "In our tests on 74 crystals, none a known magnet or with a U, 83 quadrupole couplings lay typically 10% from the measured ones, but small ones can be far off, and in four salts with nearly degenerate d orbitals Fe's Mössbauer splittings were mostly 1.6 to 3 times too large."}, "notes": ["The gradients are for atoms at rest. Vzz is the tensor's principal value of largest size. A coupling is the size of eQVzz/h, for the isotope's tabulated quadrupole moment Q (Stone, IAEA, INDC(NDS)-0833, 2021). A site's number counts its element's sites in the structure's order.", "The gradients are those of the magnetic state, whose order, uneven filling of the orbitals or slight distortion can give a site a gradient or an asymmetry that the structure's symmetry forbids. Where it makes a site's atoms differ, the largest is given. An NQR line leaves out the hyperfine field of that order, which would split it.", "The remaining notes are on the crystal's structure and ground state.", "r²SCAN can give a metal moments that are too large, or that the real one lacks, and can choose the wrong order."], "caution": "Some of these results are doubtful; see the notes after them.", "structure": {"cell": {"a": 4.399, "c": 5.472}, "sites": [["Ti", "2g", 0, 0, 0.2572], ["Pd", "1c", "1/3", "2/3", 0], ["Pd", "1f", "2/3", "1/3", 0.5], ["Ga", "1d", "1/3", "2/3", 0.5], ["Al", "1e", "2/3", "1/3", 0]], "relaxed_in": "r²SCAN", "starting_structure": "a calculated one from the Open Quantum Materials Database"}, "values": {"sites": {"Ti": {"Vzz_1e21_V_per_m2": -3.91, "asymmetry": 0.02, "isotope": "49Ti", "quadrupole_coupling_size_MHz": 23.4, "highest_NQR_line_MHz": 5.01}, "Pd1": {"Vzz_1e21_V_per_m2": 8.17, "asymmetry": 0.01, "isotope": "105Pd", "quadrupole_coupling_size_MHz": 130, "highest_NQR_line_MHz": 39.1}, "Pd2": {"Vzz_1e21_V_per_m2": 7.26, "asymmetry": 0.01, "isotope": "105Pd", "quadrupole_coupling_size_MHz": 116, "highest_NQR_line_MHz": 34.8}, "Ga": {"Vzz_1e21_V_per_m2": 8.56, "asymmetry": 0.01, "isotope": "69Ga", "quadrupole_coupling_size_MHz": 35.4, "highest_NQR_line_MHz": 17.7}, "Al": {"Vzz_1e21_V_per_m2": 2.82, "asymmetry": 0.0, "Vzz_axis": "along c (towards a neighbouring Pd)", "isotope": "27Al", "quadrupole_coupling_size_MHz": 9.98, "highest_NQR_line_MHz": 2.99}}}, "ground_state": {"method": "r²SCAN", "program": "our DFT code", "energy_above_hull_meV_per_atom": 20, "magnetic_order": "antiferromagnetic"}, "notes_on_the_results": {"notes": ["By Löwdin's projections, Al's p orbital along the axis of Vzz holds 0.75 electrons, and the two across it 0.92 each on average. These counts move charge from anions to cations, so they compare only between sites with like neighbours, and to about 0.03 electron. In our tests an imbalance of under 0.2 electron followed the gradient poorly.", "The gradient at Pd1 and Pd2 is what is left of large parts that cancel. In our repeats of gradients over 0.3 × 10²¹ V/m² that passed our other checks, our DFT code's and VASP's sizes differed by over a quarter at 3 of 36 sites of Pd and 12 of 55 of Pt.", "At Ti, Pd1, Pd2 and Ga, a coarser mesh of k-points may change the gradient by up to a quarter, or by 0.04 × 10²¹ V/m² where it is small."]}, "run_times": {"this_property": ["Our DFT code, r²SCAN single point with electric field gradients, 2 runs (24 atoms, spin-polarised): 1.9 min (288 k-points) and 2.9 min (480 k-points) on 16 vCPUs (AMD EPYC).", "Our DFT code, r²SCAN single point (24 atoms, 360 k-points, spin-polarised): 2.7 min on 16 vCPUs (AMD EPYC).", "Together these used 2.0 vCPU-hours."]}}